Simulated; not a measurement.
{"material": "amorphous Ca₀.₇Sc₀.₃O₁.₁₅ on 4H-SiC", "family": "amorphous insulators on GaN and silicon carbide", "design": {"channel": "4H-SiC", "host": "Ca", "guest": "Sc", "share": 0.3, "nitrogen": 0}, "what": "one cell of amorphous Ca₀.₇Sc₀.₃O₁.₁₅", "formula": "Ca37Sc16O61", "method": "Quenched from the melt with the learned potential PET-MAD, which also gave the vibrations, and relaxed with its cell in r²SCAN (our DFT code). The gap with vibrations is from one snapshot, so its difference from the gap at rest is noisy. A gap is at Γ. It passes over one filled level for every 20 anions, and up to as many empty ones that are spread over fewer than ten atoms. Our DFT code is version 0.2.0, and VASP is version 6.6.1, in our patched build r10. PET-MAD gives forces in two ways, as the gradient of its energy and by a quicker direct prediction, which needn't agree with it. This cell was quenched with the gradient, and the glasses in the method's own check against measurements with the direct forces. The optical permittivity is from r²SCAN in VASP.", "check_against_measurements": {"summary": "Barriers for holes were compared with 18 photoemission values from three groups, mostly of simple oxides on GaN. A change of insulator within one group's values was 0.63 eV off, against 1.03 eV for predicting no change, but among the metal oxides alone it was hardly better than predicting no change. Barriers for electrons failed the same check (1.6 eV off, no better than no change), and oxynitrides, the interface's own dipole and the other properties are unchecked.", "properties": {"barrier for holes": {"bar": "missed, with an error in a change of 0.63 eV, where 0.5 was allowed and predicting no change gives 1.03", "least_change_taken_as_resolved": "0.65 eV"}}, "failed": {"barrier for electrons": "an error in a change of 1.63 eV, against a bar of 0.50 and 1.60 for predicting no change"}}, "known_limit": "Against 12 measured cases on GaN and SiC, ten of this method's conduction edges were within about 0.8 eV, as often high as low. MgO's was about 3 eV too low, and that of an oxide of Al and Ti 1.5 eV too high. So a change in the barrier for electrons between insulators was no better than predicting none.", "caveats": ["By our own rule, a cell is partly crystallised if its cations' strongest Bragg peak is over half a perfect crystal's. Glassy ones have 0.15 to 0.4 of it, and some lie between.", "The hybrid's gaps of these glasses can miss those of real films by about 2 eV either way. Silica's is 9.9 eV against a measured 8.9 (Afanas'ev and Stesmans, 2000), and MgO's barriers on GaN are 2.3 eV for holes and 0.1 for electrons, against a measured 1.2 and 2.8 (Supardan and colleagues, 2019)."], "quench_ps": 13.8, "partly_crystallised": false, "density_g_cm3": 3.156, "optical_permittivity_zz": 3.468, "gap_ev": {"r2scan": 3.923, "hse06": 4.872, "dielectric_dependent_pbe0": 5.937, "dielectric_dependent_pbe0_with_vibrations": 5.701}, "cations": {"Ca": {"anions_around": 5.432, "median_bond_angstrom": 2.354}, "Sc": {"anions_around": 5.188, "median_bond_angstrom": 2.081}}, "largest_force_left_ev_angstrom": 0.045, "structure_from_learned_potential": {"lattice_angstrom": [[11.895, 0.0, 0.0], [0.0, 11.895, 0.0], [0.0, 0.0, 11.895]], "sites_fractional": [["O", 0.2749, 0.8179, 0.1684], ["O", 0.3192, 0.1532, 0.8529], ["Sc", 0.2634, 0.9786, 0.2202], ["O", 0.5909, 0.0036, 0.4635], ["Ca", 0.9302, 0.1938, 0.9543], ["Ca", 0.75, 0.9265, 0.5101], ["Ca", 0.7872, 0.6339, 0.4545], ["Ca", 0.9748, 0.6714, 0.1634], ["O", 0.058, 0.3419, 0.7913], ["Sc", 0.5729, 0.3756, 0.3863], ["O", 0.905, 0.2761, 0.5679], ["Ca", 0.5452, 0.3141, 0.106], ["Sc", 0.7083, 0.7987, 0.2342], ["O", 0.428, 0.0084, 0.2058], ["O", 0.7673, 0.5021, 0.7817], ["Ca", 0.607, 0.4992, 0.6808], ["Ca", 0.5178, 0.6712, 0.4306], ["O", 0.5513, 0.7885, 0.2914], ["O", 0.1634, 0.4679, 0.5269], ["Ca", 0.2843, 0.8101, 0.5769], ["O", 0.2482, 0.6242, 0.8411], ["Ca", 0.9626, 0.8541, 0.3382], ["Sc", 0.8315, 0.8038, 0.9685], ["Ca", 0.7672, 0.5105, 0.1544], ["O", 0.4152, 0.3449, 0.4667], ["O", 0.2989, 0.5893, 0.2262], ["Ca", 0.2074, 0.4395, 0.1399], ["Sc", 0.3594, 0.2217, 0.3562], ["O", 0.0309, 0.0027, 0.4257], ["O", 0.805, 0.6674, 0.2707], ["O", 0.9435, 0.8517, 0.1149], ["O", 0.0084, 0.579, 0.7712], ["O", 0.7771, 0.1763, 0.4102], ["Ca", 0.6379, 0.097, 0.3081], ["O", 0.4323, 0.6669, 0.0258], ["O", 0.0815, 0.7047, 0.3292], ["O", 0.3359, 0.6797, 0.4499], ["O", 0.2602, 0.8965, 0.3895], ["O", 0.1885, 0.9756, 0.6228], ["Ca", 0.2298, 0.9999, 0.7997], ["Ca", 0.4015, 0.5114, 0.8903], ["Ca", 0.7174, 0.2032, 0.6203], ["Sc", 0.1054, 0.7225, 0.8032], ["Sc", 0.5965, 0.7826, 0.7107], ["O", 0.7323, 0.3875, 0.2974], ["O", 0.9047, 0.5022, 0.5007], ["O", 0.437, 0.8506, 0.6807], ["O", 0.6668, 0.9408, 0.6825], ["Ca", 0.6342, 0.0241, 0.9777], ["O", 0.6482, 0.6847, 0.5775], ["Ca", 0.9774, 0.4842, 0.947], ["Ca", 0.836, 0.2522, 0.2008], ["Sc", 0.1816, 0.2595, 0.8804], ["O", 0.9535, 0.1131, 0.1301], ["O", 0.6054, 0.4977, 0.0786], ["O", 0.693, 0.8543, 0.0801], ["O", 0.5374, 0.1924, 0.9645], ["Ca", 0.3387, 0.2549, 0.612], ["Ca", 0.3176, 0.4938, 0.4005], ["O", 0.2024, 0.0506, 0.0852], ["Ca", 0.9138, 0.4276, 0.6853], ["Ca", 0.3819, 0.0806, 0.0176], ["O", 0.1249, 0.7395, 0.6398], ["Ca", 0.1786, 0.4863, 0.7225], ["O", 0.4656, 0.9294, 0.9513], ["O", 0.5199, 0.2033, 0.6861], ["O", 0.7872, 0.9311, 0.2999], ["Ca", 0.0166, 0.8967, 0.604], ["O", 0.3097, 0.3626, 0.7871], ["O", 0.139, 0.2048, 0.5373], ["O", 0.6764, 0.3853, 0.5274], ["Ca", 0.4724, 0.8355, 0.1128], ["Ca", 0.4491, 0.9347, 0.3789], ["O", 0.365, 0.1074, 0.4877], ["O", 0.2273, 0.1182, 0.3116], ["Ca", 0.6527, 0.6096, 0.9252], ["O", 0.1926, 0.8408, 0.8996], ["O", 0.8407, 0.639, 0.0155], ["O", 0.8125, 0.2016, 0.7951], ["Sc", 0.9308, 0.1375, 0.4583], ["Ca", 0.2358, 0.6893, 0.0363], ["Ca", 0.1122, 0.1939, 0.185], ["Sc", 0.1067, 0.3354, 0.4401], ["Ca", 0.8222, 0.9863, 0.7751], ["Ca", 0.8513, 0.6808, 0.7299], ["Ca", 0.7188, 0.3413, 0.8892], ["O", 0.8447, 0.3583, 0.0361], ["O", 0.0797, 0.1085, 0.8568], ["O", 0.522, 0.6459, 0.7887], ["Sc", 0.8271, 0.3611, 0.4383], ["Ca", 0.0629, 0.9573, 0.9951], ["O", 0.8949, 0.7756, 0.5154], ["O", 0.3854, 0.4211, 0.0738], ["Ca", 0.0074, 0.1805, 0.6946], ["O", 0.9744, 0.2813, 0.3445], ["O", 0.1225, 0.3058, 0.0274], ["O", 0.2232, 0.3436, 0.3148], ["Sc", 0.1975, 0.0483, 0.4691], ["O", 0.9534, 0.823, 0.8203], ["Ca", 0.0535, 0.6266, 0.5035], ["Sc", 0.8349, 0.9974, 0.1332], ["O", 0.834, 0.9908, 0.9601], ["O", 0.0923, 0.5715, 0.0639], ["Sc", 0.2456, 0.7317, 0.3108], ["Ca", 0.3892, 0.7772, 0.8564], ["O", 0.5124, 0.2483, 0.2846], ["O", 0.5117, 0.5174, 0.325], ["Ca", 0.5022, 0.025, 0.6267], ["Sc", 0.4552, 0.5521, 0.1515], ["Sc", 0.4606, 0.2597, 0.8291], ["O", 0.7132, 0.1172, 0.1366], ["O", 0.8867, 0.0434, 0.603], ["O", 0.5494, 0.4041, 0.8372], ["O", 0.7223, 0.7703, 0.838]]}, "structure_after_r2scan": {"lattice_angstrom": [[11.876, 0.037, -0.003], [0.037, 12.001, -0.092], [-0.003, -0.092, 11.734]], "sites_fractional": [["O", 0.2778, 0.8145, 0.1697], ["O", 0.3244, 0.1514, 0.8508], ["Sc", 0.2667, 0.9749, 0.2203], ["O", 0.5968, 0.0138, 0.4736], ["Ca", 0.9477, 0.2139, 0.949], ["Ca", 0.7473, 0.92, 0.5163], ["Ca", 0.7876, 0.6348, 0.4509], ["Ca", 0.9743, 0.6753, 0.1616], ["O", 0.0561, 0.3378, 0.7949], ["Sc", 0.5712, 0.3759, 0.3885], ["O", 0.9298, 0.2773, 0.5528], ["Ca", 0.5456, 0.3177, 0.107], ["Sc", 0.7099, 0.8043, 0.2368], ["O", 0.432, 0.0058, 0.2067], ["O", 0.77, 0.4987, 0.7848], ["Ca", 0.6095, 0.498, 0.6813], ["Ca", 0.5146, 0.6718, 0.4354], ["O", 0.5554, 0.7924, 0.3009], ["O", 0.1575, 0.4671, 0.5285], ["Ca", 0.2821, 0.8121, 0.5764], ["O", 0.2454, 0.6219, 0.8401], ["Ca", 0.9633, 0.8565, 0.3375], ["Sc", 0.8281, 0.8037, 0.963], ["Ca", 0.7671, 0.5138, 0.1554], ["O", 0.4165, 0.3468, 0.4712], ["O", 0.294, 0.5868, 0.2265], ["Ca", 0.2033, 0.4367, 0.1398], ["Sc", 0.3573, 0.2238, 0.3584], ["O", 0.035, 0.0061, 0.4218], ["O", 0.8069, 0.6732, 0.2693], ["O", 0.9432, 0.8546, 0.1167], ["O", 0.0067, 0.5785, 0.7624], ["O", 0.7711, 0.1866, 0.4086], ["Ca", 0.6364, 0.098, 0.3082], ["O", 0.43, 0.6647, 0.0268], ["O", 0.0809, 0.707, 0.3304], ["O", 0.3319, 0.6762, 0.4535], ["O", 0.2653, 0.8964, 0.3926], ["O", 0.1856, 0.9789, 0.6257], ["Ca", 0.2349, 0.9965, 0.8045], ["Ca", 0.4001, 0.5113, 0.8892], ["Ca", 0.7088, 0.1979, 0.6092], ["Sc", 0.1025, 0.7214, 0.8017], ["Sc", 0.5954, 0.7806, 0.7149], ["O", 0.7318, 0.3917, 0.2957], ["O", 0.9015, 0.5022, 0.5005], ["O", 0.4361, 0.8494, 0.6806], ["O", 0.6675, 0.9397, 0.6942], ["Ca", 0.6309, 0.0201, 0.978], ["O", 0.6519, 0.687, 0.5788], ["Ca", 0.9614, 0.4988, 0.9406], ["Ca", 0.8338, 0.2537, 0.1938], ["Sc", 0.1871, 0.2575, 0.879], ["O", 0.9531, 0.1148, 0.1188], ["O", 0.6038, 0.4995, 0.0824], ["O", 0.6869, 0.8539, 0.0816], ["O", 0.5393, 0.192, 0.9661], ["Ca", 0.3415, 0.2529, 0.6141], ["Ca", 0.3127, 0.4914, 0.4035], ["O", 0.2046, 0.0447, 0.0841], ["Ca", 0.9136, 0.422, 0.6832], ["Ca", 0.3834, 0.0819, 0.0208], ["O", 0.1232, 0.7444, 0.6384], ["Ca", 0.1753, 0.4815, 0.7252], ["O", 0.4609, 0.9277, 0.9502], ["O", 0.526, 0.2021, 0.6891], ["O", 0.7889, 0.938, 0.3032], ["Ca", 0.0158, 0.8985, 0.6049], ["O", 0.3096, 0.3605, 0.7904], ["O", 0.1583, 0.2093, 0.5406], ["O", 0.679, 0.3812, 0.5306], ["Ca", 0.4743, 0.8336, 0.1133], ["Ca", 0.453, 0.9423, 0.386], ["O", 0.3706, 0.1057, 0.4891], ["O", 0.2318, 0.1159, 0.3116], ["Ca", 0.6509, 0.6046, 0.9256], ["O", 0.1898, 0.8382, 0.8985], ["O", 0.8401, 0.6397, 0.0153], ["O", 0.8192, 0.2057, 0.7868], ["Sc", 0.9244, 0.1344, 0.4473], ["Ca", 0.2329, 0.6857, 0.0378], ["Ca", 0.1113, 0.1901, 0.1894], ["Sc", 0.0999, 0.3318, 0.4461], ["Ca", 0.8236, 0.0054, 0.7751], ["Ca", 0.849, 0.6815, 0.7218], ["Ca", 0.7193, 0.3369, 0.8855], ["O", 0.8441, 0.3636, 0.0332], ["O", 0.0831, 0.1067, 0.8528], ["O", 0.5187, 0.6433, 0.7864], ["Sc", 0.827, 0.361, 0.4351], ["Ca", 0.0602, 0.9596, 0.9936], ["O", 0.894, 0.7757, 0.5171], ["O", 0.384, 0.4203, 0.0732], ["Ca", 0.0191, 0.1773, 0.6857], ["O", 0.975, 0.2743, 0.3335], ["O", 0.129, 0.2957, 0.0301], ["O", 0.2208, 0.3407, 0.317], ["Sc", 0.2017, 0.0495, 0.4711], ["O", 0.9493, 0.8195, 0.8202], ["Ca", 0.0516, 0.6263, 0.5056], ["Sc", 0.8356, 0.9999, 0.1308], ["O", 0.8248, 0.9826, 0.9582], ["O", 0.0882, 0.5693, 0.0604], ["Sc", 0.2457, 0.7306, 0.3129], ["Ca", 0.3844, 0.7726, 0.856], ["O", 0.5106, 0.25, 0.2844], ["O", 0.5086, 0.5173, 0.3291], ["Ca", 0.503, 0.0237, 0.6383], ["Sc", 0.4518, 0.5511, 0.1533], ["Sc", 0.4624, 0.2606, 0.8319], ["O", 0.7122, 0.1171, 0.1368], ["O", 0.8819, 0.0461, 0.5948], ["O", 0.5499, 0.4051, 0.8377], ["O", 0.7184, 0.7593, 0.8387]]}, "run_times": ["r²SCAN and HSE06 on the channel's crystal in our DFT code (8 atoms): 8 s on 16 vCPUs (Intel Xeon).", "melt and quench of the insulator on the channel with PET-MAD, 10 runs (281 atoms): 759 to 2,661 s each on 16 vCPUs (AMD EPYC, Intel Xeon).", "r²SCAN relaxation of the stack in our DFT code, 10 runs (377 atoms): 207 to 1,723 s each on 16 vCPUs (AMD EPYC, Intel Xeon).", "melt, quench and vibrations of the glass with PET-MAD, on its energy's gradient, 6 runs (114 atoms): 3,445 to 3,578 s each on 4 vCPUs (AMD EPYC).", "r²SCAN relaxation of the glass in our DFT code, 6 runs (114 atoms): 87 to 284 s each on 16 vCPUs (AMD EPYC).", "levels of the glass in our DFT code, once with HSE06 and twice with dielectric-dependent PBE0, 6 runs (114 atoms): 298 to 700 s each on 16 vCPUs (AMD EPYC, Intel Xeon)."]}